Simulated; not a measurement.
{"formula": "Mg2Pd6BAs", "space_group": "P-1", "property": "optical response and colour of a metal", "method": {"name": "r²SCAN", "program": "dft", "known_error": "In our tests on 21 metals, its reflectance near 633 nm missed the measured one by 4 percentage points in the median, but by 19 to 28 in copper, TiN and AuAl₂, and in an earlier test by 38 in VN."}, "notes": ["The spectrum is that of independent particles, without local fields or spin–orbit coupling. The free electrons' damping isn't calculated, but taken as 0.1 eV. The transitions between bands are smeared by 0.1 eV, and their lifetimes, which would smooth peaks and dips, are left out.", "A reflectance is a flat surface's at normal incidence, and the colour is that of its mirror reflection in daylight. They and ε are means over polarisations. The film is free-standing and has that mean ε, and the sunlight is AM1.5G. The sphere is far smaller than the wavelength, and a value for a range is a mean over photon energy.", "The lowest plasmon is taken as the first energy at which ε₁ rises through zero with an ε₂ under 2, or under 5 if that zero is sharp."], "values": {"unscreened_plasma_energy_of_free_electrons_eV": 3.9, "least_unscreened_plasma_energy_over_polarisations_eV": 3.17, "polarisation_of_plasmon_and_onset": "in the direction in which the crystal conducts best", "lowest_plasmon_eV": null, "interband_onset_eV": null, "reflectance_percent": {"450 nm": 49, "550 nm": 56, "633 nm": 56, "650 nm": 56}, "permittivity_at_633_nm": {"ε1": -2.8, "ε2": 19}, "interband_ε2": {"0.5 eV": 51, "0.75 eV": 41, "1 eV": 32, "1.25 eV": 25, "1.5 eV": 23, "2 eV": 18, "3 eV": 11, "5 eV": 5.3}, "plasmonic_quality_−ε1/ε2_at_633_nm": 0.15, "colour_CIELAB": {"L*": 79, "a*": -2, "b*": 6, "C*": 6}, "sunlight_absorbed_by_an_opaque_piece_percent": 42, "daylight_through_a_10_nm_film_percent": 26, "width_of_hyperbolic_range_eV": 0.0, "absorption_of_a_small_sphere_in_water_um2_per_um3": {"400 to 700 nm": 19, "700 to 1350 nm": 5.7}, "mean_interband_ε2_from_800_to_2500_nm": 33}, "structure": {"cell": {"a": 5.448, "b": 5.68, "c": 5.883, "alpha": 73.18, "beta": 73.31, "gamma": 65.95}, "sites": [["Mg", "2i", 0.2013, 0.312, 0.2822], ["Pd", "2i", 0.1346, 0.8527, 0.321], ["Pd", "2i", 0.2762, 0.6657, 0.8755], ["Pd", "2i", 0.3092, 0.1672, 0.828], ["B", "1a", 0, 0, 0], ["As", "1h", 0.5, 0.5, 0.5]], "relaxed_in": "r²SCAN", "starting_structure": "a calculated one from the Alexandria database"}, "ground_state": {"method": "r²SCAN", "program": "dft", "energy_above_hull_meV_per_atom": 96, "magnetic_order": "none"}, "notes_on_the_results": {"notes": ["The free electrons' plasma energy is 3.90 eV (4.6 at 35° from c, 3.8 at 42° from a and 3.2 at 24° from b). The plasmon is given for light polarised in the direction in which the crystal conducts best. That polarisation's ε₁ first rises through zero at 5.11 eV, but with an ε₂ of 5.5 that is too damped to count as a plasmon. That polarisation has no plasmon up to 24 eV.", "For light polarised in the direction in which the crystal conducts best, the ε₂ of the transitions between bands is already over 1 at 0.3 eV, the lowest energy that is looked at, so no onset is given.", "At 633 nm, depending on the polarisation, the reflectance runs from 52 to 60%, a contrast of 8 points.", "The absorption of a small sphere of it in water has no strong, clear peak between 0.5 and 5 eV, but rises to 70 μm² per μm³ by 5 eV. The sphere's plasmon needs ε₁ near −3.5 and a small ε₂.", "From 3.96 eV to 8 eV, the highest that is looked at, ε₁ is negative for one polarisation and positive for another, and that is the widest of several such stretches. But to count as hyperbolic it has to be larger in size than ε₂ in both, and no such range is 0.05 eV wide. Within that stretch it comes nearest at 4.84 eV, where ε is −1.2 + 6.0i at 49° from b and 1.1 + 5.3i at 29° from a."]}, "run_times": {"this_property": ["r²SCAN single point with independent-particle optics (10 atoms, 392 k-points, 153 bands, k·p interpolation between the k-points): 78 s on 16 vCPUs (Intel Xeon)."]}}